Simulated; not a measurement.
{"film": "amorphous In–Ga–Zn oxide (In:Ga:Zn = 5:1:6)", "defect": "one added H", "method": "Plane-wave PAW DFT in VASP 6.6.1, with the potentials In_d, Ga_d_GW, Zn, O and H, at 450 eV, in a periodic amorphous cell of about 72 metal atoms, made self-consistent at the one k-point (¼, ¼, ¼). Each run begins with a rough one in PBEsol, which in a charged cell gives a BRMIX warning, as it starts from neutral atoms. Every run is a single point at a structure that r²SCAN relaxed in our DFT code, in a cell that a learned potential had quenched. A defect's structure is a minimum from a search about one site. It needn't be the lowest there, nor its charge the stable one. The cell has one defect for about 100 O, and a uniform background cancels any charge. Its O are matched to the perfect film's by the least movement, which also names any vacant site, and a distance from the defect is from the nearest of that site and its H. r²SCAN and LAK are meta-GGAs, and HSE06 is a screened hybrid. A quadrupole coupling, as NMR sees it, is C_Q = eQV_zz/h, where V_zz is the largest principal value in size of the electric field gradient at the nucleus, with the atoms at rest and no spin. η is that tensor's asymmetry, from 0 to 1, and near 1 the sign of C_Q means little. Q is 2.85783 for ²H, −25.58 for ¹⁷O, 772 for ¹¹⁵In, 107 for ⁷¹Ga and 122 for ⁶⁷Zn, in mb (Pyykkö, Mol. Phys. 116, 1328, 2018), the last good to 8%. The cores are frozen, so their polarisation is left out. The atoms described are any H, any hydroxyl's O, the nearest metal to any H on metal and, where electrons are trapped, the nearby metal or pair of metals whose spheres gain most s electrons in r²SCAN. Beside an H, those must also match the metals that hold the electrons in our DFT code. If that leaves no O or no metal, the most changed one is added, which is that within 4 Å whose 1s level the defect moves most, up or down. In, Ga and Zn count as bonded to O within 2.65, 2.35 and 2.5 Å, and to H within 2.45, 2.2 and 2.25, and H to O within 1.3. Sites with no such form, which can be most of them, give no value. Two sites that lead to one form count once, and a quantity is over those that have it in all its methods.", "film's_making": "The film is modelled by 7 cubic, periodic and stoichiometric cells of 162 atoms, with no surface and no hydrogen of their own. A learned potential cooled each from a melt, at 10 K/ps from 1,900 to 700 K, at no pressure. 1 more of this film's cells was dropped for beginning to crystallise. r²SCAN relaxed the cells to zero pressure, though a cube keeps a shear stress of about 1 GPa, and aged them: it put a vacancy (neutral, and +2) or a proton at each O, or a hydride beside each metal atom, relaxed, undid that and relaxed again, and kept any form that was over 0.04 eV lower with no O–O or metal–metal bond. A wider search can still find lower ones. A sputtered or ALD film isn't made so, and its structure may differ.", "known_errors": "Against PySCF's r²SCAN with all electrons in 11 small molecules, the gradients at In, Ga and Zn were on average 10 to 12% too small with the usual potentials, and 2 to 4% with semicore ones, which free the next s and p shells. With either they were about 4% too small at O, and 3% too large at H. In four cells of amorphous InGaZnO₄, semicore potentials raised In's by 10%, Ga's by 9% and Zn's by 4%. No value here is corrected for that. In five defects' cells with the usual potentials, a cutoff of 600 eV or four k-points moved an element's in r²SCAN by under 1% on average. No larger cell was tried, and no second code has repeated a film.", "lab_check": "Against seven measured couplings of Zn, Ga and O in crystalline oxides and hydroxides, r²SCAN's median miss was 20%, which misses our bar of 15%, LAK's 20% and HSE06's 18%. r²SCAN's were 20 to 26% too small at three Ga, 43% at the one Zn, and up to 17% too large at three O. With semicore potentials, which we tried afterwards, its median miss was 18%. We found none at In or H, or in a film.", "summary_of": "Quadrupole couplings", "density_g/cm³": 6.14, "cells": 7, "the size of ²H's C_Q at a hydroxyl's H at charge +1, in MHz": {"values": 30, "how_many_of_those_are_of_a_form_that": {"leaves a lasting rearrangement of the film": 6, "lies over another that a wider search found at its site": 3, "relaxes to another structure in HSE06": 1}, "mean": {"r²SCAN": 0.24, "LAK": 0.238, "HSE06": 0.241}, "standard_deviation": {"r²SCAN": 0.051, "LAK": 0.053, "HSE06": 0.052}, "least": {"r²SCAN": 0.128, "LAK": 0.122, "HSE06": 0.128}, "most": {"r²SCAN": 0.304, "LAK": 0.305, "HSE06": 0.306}, "mean_by_the_atom's_neighbours,_or_for_a_hydroxyl's_H_by_its_O's": {"In2Zn (11 values)": {"r²SCAN": 0.242, "LAK": 0.241, "HSE06": 0.243}, "In3 (7 values)": {"r²SCAN": 0.241, "LAK": 0.239, "HSE06": 0.242}, "InZn2 (8 values)": {"r²SCAN": 0.23, "LAK": 0.228, "HSE06": 0.231}}}, "the size of ²H's C_Q at a hydroxyl's H at charge −1 (with two electrons trapped on metals), in MHz": {"values": 31, "how_many_of_those_are_of_a_form_that": {"leaves a lasting rearrangement of the film": 19, "is of a sort that in HSE06 is almost never as stable as charge +1, except in Ga-rich films with no In": 31, "is shallow in r²SCAN, and may ionise in a larger cell": 26, "relaxes to another structure in HSE06": 3, "lies over another that a wider search found at its site": 9}, "mean": {"r²SCAN": 0.246, "LAK": 0.245, "HSE06": 0.247}, "standard_deviation": {"r²SCAN": 0.041, "LAK": 0.042, "HSE06": 0.041}, "least": {"r²SCAN": 0.153, "LAK": 0.149, "HSE06": 0.153}, "most": {"r²SCAN": 0.296, "LAK": 0.296, "HSE06": 0.298}, "mean_by_the_atom's_neighbours,_or_for_a_hydroxyl's_H_by_its_O's": {"In2Zn (6 values)": {"r²SCAN": 0.236, "LAK": 0.234, "HSE06": 0.237}, "InGaZn (4 values)": {"r²SCAN": 0.259, "LAK": 0.258, "HSE06": 0.261}, "InZn (8 values)": {"r²SCAN": 0.247, "LAK": 0.246, "HSE06": 0.249}, "InZn2 (7 values)": {"r²SCAN": 0.249, "LAK": 0.248, "HSE06": 0.251}}}, "the size of ²H's C_Q at an H on metal at charge −1, in MHz": {"values": 28, "how_many_of_those_are_of_a_form_that": {"is of a sort that usually isn't the lowest at this charge": 28, "leaves a lasting rearrangement of the film": 8}, "mean": {"r²SCAN": 0.051, "LAK": 0.053, "HSE06": 0.053}, "standard_deviation": {"r²SCAN": 0.014, "LAK": 0.015, "HSE06": 0.014}, "least": {"r²SCAN": 0.014, "LAK": 0.015, "HSE06": 0.014}, "most": {"r²SCAN": 0.074, "LAK": 0.077, "HSE06": 0.076}, "mean_by_the_atom's_neighbours,_or_for_a_hydroxyl's_H_by_its_O's": {"In2 (3 values)": {"r²SCAN": 0.064, "LAK": 0.067, "HSE06": 0.066}, "InZn (8 values)": {"r²SCAN": 0.053, "LAK": 0.055, "HSE06": 0.055}, "InZn2 (3 values)": {"r²SCAN": 0.057, "LAK": 0.059, "HSE06": 0.059}, "Zn2 (6 values)": {"r²SCAN": 0.052, "LAK": 0.054, "HSE06": 0.054}}}, "the size of ¹¹⁵In's C_Q at a metal with a share of the trapped electrons at charge −1 (with two electrons trapped on metals), in MHz": {"values": 34, "how_many_of_those_are_of_a_form_that": {"leaves a lasting rearrangement of the film": 21, "is of a sort that in HSE06 is almost never as stable as charge +1, except in Ga-rich films with no In": 34, "is shallow in r²SCAN, and may ionise in a larger cell": 28, "relaxes to another structure in HSE06": 3, "lies over another that a wider search found at its site": 9}, "mean": {"r²SCAN": 290, "LAK": 301, "HSE06": 310}, "standard_deviation": {"r²SCAN": 87, "LAK": 88, "HSE06": 91}, "least": {"r²SCAN": 73, "LAK": 85, "HSE06": 88}, "most": {"r²SCAN": 528, "LAK": 539, "HSE06": 555}, "mean_by_the_atom's_neighbours,_or_for_a_hydroxyl's_H_by_its_O's": {"3 O (13 values)": {"r²SCAN": 301, "LAK": 311, "HSE06": 320}, "4 O (15 values)": {"r²SCAN": 287, "LAK": 299, "HSE06": 308}, "5 O (6 values)": {"r²SCAN": 274, "LAK": 285, "HSE06": 294}}}, "the size of ¹¹⁵In's C_Q at the most changed metal within 4 Å at charge +1, in MHz": {"values": 13, "how_many_of_those_are_of_a_form_that": {"leaves a lasting rearrangement of the film": 3, "lies over another that a wider search found at its site": 3}, "mean": {"r²SCAN": 224, "LAK": 222, "HSE06": 237}, "standard_deviation": {"r²SCAN": 63, "LAK": 62, "HSE06": 67}, "least": {"r²SCAN": 125, "LAK": 124, "HSE06": 134}, "most": {"r²SCAN": 340, "LAK": 338, "HSE06": 362}}, "the size of ¹¹⁵In's C_Q at the nearest metal to an H on metal at charge −1, in MHz": {"values": 9, "how_many_of_those_are_of_a_form_that": {"is of a sort that usually isn't the lowest at this charge": 9, "leaves a lasting rearrangement of the film": 2}, "mean": {"r²SCAN": 205, "LAK": 205, "HSE06": 215}, "standard_deviation": {"r²SCAN": 30, "LAK": 31, "HSE06": 31}, "least": {"r²SCAN": 165, "LAK": 165, "HSE06": 172}, "most": {"r²SCAN": 250, "LAK": 252, "HSE06": 261}}, "the size of ¹⁷O's C_Q at a hydroxyl's O at charge +1, in MHz": {"values": 30, "how_many_of_those_are_of_a_form_that": {"leaves a lasting rearrangement of the film": 6, "lies over another that a wider search found at its site": 3, "relaxes to another structure in HSE06": 1}, "mean": {"r²SCAN": 5.32, "LAK": 5.59, "HSE06": 5.34}, "standard_deviation": {"r²SCAN": 1.14, "LAK": 1.16, "HSE06": 1.13}, "least": {"r²SCAN": 3.24, "LAK": 3.61, "HSE06": 3.18}, "most": {"r²SCAN": 7.04, "LAK": 7.37, "HSE06": 7.05}, "mean_by_the_atom's_neighbours,_or_for_a_hydroxyl's_H_by_its_O's": {"In2Zn (11 values)": {"r²SCAN": 5.26, "LAK": 5.6, "HSE06": 5.25}, "In3 (7 values)": {"r²SCAN": 5.58, "LAK": 5.84, "HSE06": 5.57}, "InZn2 (8 values)": {"r²SCAN": 4.91, "LAK": 5.17, "HSE06": 4.95}}}, "the size of ¹⁷O's C_Q at a hydroxyl's O at charge −1 (with two electrons trapped on metals), in MHz": {"values": 31, "how_many_of_those_are_of_a_form_that": {"leaves a lasting rearrangement of the film": 19, "is of a sort that in HSE06 is almost never as stable as charge +1, except in Ga-rich films with no In": 31, "is shallow in r²SCAN, and may ionise in a larger cell": 26, "relaxes to another structure in HSE06": 3, "lies over another that a wider search found at its site": 9}, "mean": {"r²SCAN": 5.45, "LAK": 5.71, "HSE06": 5.51}, "standard_deviation": {"r²SCAN": 1.09, "LAK": 1.08, "HSE06": 1.11}, "least": {"r²SCAN": 2.79, "LAK": 3.11, "HSE06": 2.8}, "most": {"r²SCAN": 6.86, "LAK": 7.01, "HSE06": 7.03}, "mean_by_the_atom's_neighbours,_or_for_a_hydroxyl's_H_by_its_O's": {"In2Zn (6 values)": {"r²SCAN": 4.91, "LAK": 5.25, "HSE06": 4.9}, "InGaZn (4 values)": {"r²SCAN": 6.03, "LAK": 6.37, "HSE06": 6.06}, "InZn (8 values)": {"r²SCAN": 5.92, "LAK": 6.06, "HSE06": 6.02}, "InZn2 (7 values)": {"r²SCAN": 5.39, "LAK": 5.64, "HSE06": 5.48}}}, "the size of ¹⁷O's C_Q at the most changed O within 4 Å at charge −1, in MHz": {"values": 28, "how_many_of_those_are_of_a_form_that": {"is of a sort that usually isn't the lowest at this charge": 28, "leaves a lasting rearrangement of the film": 8}, "mean": {"r²SCAN": 3.19, "LAK": 3.0, "HSE06": 3.34}, "standard_deviation": {"r²SCAN": 1.16, "LAK": 1.08, "HSE06": 1.22}, "least": {"r²SCAN": 1.14, "LAK": 1.14, "HSE06": 1.14}, "most": {"r²SCAN": 5.5, "LAK": 5.09, "HSE06": 5.81}, "mean_by_the_atom's_neighbours,_or_for_a_hydroxyl's_H_by_its_O's": {"In2Zn2 (3 values)": {"r²SCAN": 2.7, "LAK": 2.55, "HSE06": 2.82}, "InZn3 (5 values)": {"r²SCAN": 2.59, "LAK": 2.42, "HSE06": 2.75}}}, "the size of ⁶⁷Zn's C_Q at a metal with a share of the trapped electrons at charge −1 (with two electrons trapped on metals), in MHz": {"values": 12, "how_many_of_those_are_of_a_form_that": {"leaves a lasting rearrangement of the film": 8, "is of a sort that in HSE06 is almost never as stable as charge +1, except in Ga-rich films with no In": 12, "is shallow in r²SCAN, and may ionise in a larger cell": 11, "relaxes to another structure in HSE06": 2, "lies over another that a wider search found at its site": 1}, "mean": {"r²SCAN": 17.0, "LAK": 17.5, "HSE06": 17.9}, "standard_deviation": {"r²SCAN": 4.3, "LAK": 4.4, "HSE06": 4.5}, "least": {"r²SCAN": 10.1, "LAK": 10.1, "HSE06": 10.4}, "most": {"r²SCAN": 23.0, "LAK": 23.7, "HSE06": 24.2}}, "the size of ⁶⁷Zn's C_Q at the most changed metal within 4 Å at charge +1, in MHz": {"values": 17, "how_many_of_those_are_of_a_form_that": {"leaves a lasting rearrangement of the film": 3, "relaxes to another structure in HSE06": 1}, "mean": {"r²SCAN": 23.0, "LAK": 23.5, "HSE06": 23.5}, "standard_deviation": {"r²SCAN": 7.0, "LAK": 7.2, "HSE06": 7.0}, "least": {"r²SCAN": 10.3, "LAK": 10.5, "HSE06": 10.7}, "most": {"r²SCAN": 34.2, "LAK": 34.9, "HSE06": 34.6}}, "the size of ⁶⁷Zn's C_Q at the nearest metal to an H on metal at charge −1, in MHz": {"values": 18, "how_many_of_those_are_of_a_form_that": {"is of a sort that usually isn't the lowest at this charge": 18, "leaves a lasting rearrangement of the film": 6}, "mean": {"r²SCAN": 19.8, "LAK": 20.2, "HSE06": 20.5}, "standard_deviation": {"r²SCAN": 6.5, "LAK": 6.6, "HSE06": 6.7}, "least": {"r²SCAN": 9.2, "LAK": 9.2, "HSE06": 9.4}, "most": {"r²SCAN": 29.4, "LAK": 29.9, "HSE06": 30.2}, "mean_by_the_atom's_neighbours,_or_for_a_hydroxyl's_H_by_its_O's": {"3 O and 1 H (14 values)": {"r²SCAN": 20.6, "LAK": 21.0, "HSE06": 21.3}, "4 O and 1 H (4 values)": {"r²SCAN": 16.9, "LAK": 17.4, "HSE06": 17.5}}}}